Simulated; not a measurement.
{"formula": "KNa3(SeO3)2", "space_group": "P-3", "property": "Bader charges", "method": {"name": "r²SCAN, with Bader's analysis of the density", "program": "our DFT code", "known_error": "In our tests on over 100 crystals, our DFT code's and VASP's mean charges of an element differed by 0.01 e in the median, and by about 0.3 e at most, in perchlorates, where our DFT code's match a calculation with all the electrons."}, "notes": ["A Bader charge is not an oxidation state: in a salt it's usually smaller, and in an alloy it also counts how the atoms share the space.", "Our own script averages the atoms' charges, and gives any maximum of the density on a bond between two like atoms of a non-metal or metalloid to those atoms.", "The remaining notes are on the crystal's structure and ground state.", "The gap in r²SCAN is typically 20 to 30% too narrow, by our tests."], "values": {"mean_charges_e": {"K": 0.85, "Na": 0.89, "Se": 1.95, "O": -1.24}, "mean_basin_volumes_Å3": {"K": 19.0, "Na": 8.7, "Se": 18.4, "O": 17.7}}, "structure": {"cell": {"a": 5.666, "c": 6.77}, "sites": [["K", "1a", 0, 0, 0], ["Na", "1b", 0, 0, 0.5], ["Na", "2d", "1/3", "2/3", 0.3851], ["Se", "2d", "1/3", "2/3", 0.8172], ["O", "6g", 0.0851, 0.3796, 0.7084]], "relaxed_in": "r²SCAN", "starting_structure": "a calculated one, made by putting other elements into a structure from the Materials Project or the Crystallography Open Database and relaxing it with the learned potential PET-OMat"}, "ground_state": {"method": "r²SCAN", "program": "our DFT code", "energy_above_hull_meV_per_atom": 21, "magnetic_order": "none"}, "run_times": {"this_property": ["Our DFT code, r²SCAN single point with Bader charges (12 atoms, 294 k-points): 21 s on 4 vCPUs (Intel Xeon)."]}}